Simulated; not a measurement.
{"formula": "Y8C3O", "space_group": "R-3m", "property": "phonon-limited electrical resistivity", "method": {"name": "Harmonic phonons and their coupling to the electrons by linear response in r²SCAN, without spin–orbit coupling, and then the Boltzmann equation, whose result our own script scales to the converged plasma energy", "program": "dft", "known_error": "In our tests it gave 0.35 to 1.6 times the measured resistivities of 37 compounds, and typically 0.85 times."}, "notes": ["The mesh of phonons stands for a supercell 12 Å wide. The electrons' smearing of 0.4 eV, with which the phonons were calculated, can hide a weak charge-density wave. For the sums over the Fermi surface, the phonons and their coupling were interpolated onto a much denser mesh.", "The resistivity that is given without an axis is the inverse of the conductivity's mean over directions, the mean free path is a mean too, and the plasma energy a root mean square.", "The wire is a square one along the best of three directions at right angles, whose walls scatter every electron diffusely. Wires in other directions may differ: in our two tests on cubic metals, they gave up to 7% more in NiAl, and about twice as much in ReO₃.", "In our tests on 20 superconductors, λ in r²SCAN was typically 1.5 times the value inferred from experiment."], "caution": "Some of these results are doubtful; see the notes after them.", "structure": {"cell": {"a": 7.144, "c": 17.939}, "sites": [["Y", "6c", 0, 0, 0.2438], ["Y", "18h", 0.1653, 0.8347, 0.0913], ["C", "9d", 0.5, 0, 0.5], ["O", "3b", 0, 0, 0.5]], "relaxed_in": "r²SCAN+rVV10", "starting_structure": "a calculated one from the Alexandria database"}, "values": {"resistivity_300K_microohm_cm": 46, "resistivity_by_axis_300K_microohm_cm": {"a": 35, "c": 130}, "resistivity_rise_300K_percent_per_K": 0.39, "resistivity_77K_microohm_cm": 5.6, "resistivity_of_8nm_wire_along_best_of_three_axes_300K_microohm_cm": 52, "current_weighted_mean_free_path_300K_nm": 5.3, "drude_lifetime_300K_fs": 14, "electronic_thermal_conductivity_by_wiedemann_franz_300K_W_per_m_K": 16, "plasma_energy_eV": 2.7, "plasma_energy_by_axis_eV": {"a": 3.1, "c": 1.6}, "root_mean_square_fermi_speed_1e6_m_per_s": 0.35, "states_of_both_spins_at_fermi_level_per_eV_per_atom": 0.51, "electron_phonon_coupling_lambda": 0.28, "transport_electron_phonon_coupling": 0.32, "phonon_energy_below_which_half_of_the_transport_coupling_lies_meV": 20, "phonon_energy_below_which_half_of_the_resistivity_at_77K_lies_meV": 17}, "ground_state": {"method": "r²SCAN+rVV10", "program": "dft", "energy_above_hull_meV_per_atom": 29, "magnetic_order": "none"}, "notes_on_the_results": {"notes": ["The values aren't for the structure given, but for the one to which it relaxes again in r²SCAN without dispersion forces, where its volume is 1.0% larger.", "The density of states is averaged over much less than 0.1 eV, and a mean over that range differs from it.", "In μΩ cm, the resistivity is 1207 times the transport coupling, λ_tr, over the square of the plasma energy in eV, times 0.90 for how fully 300 K excites the phonons, and times 0.99 for the rest: the current favours the states that scatter least, and the bands change within kT of the Fermi level. The rise with temperature and the value at 77 K are by Ziman's formula, which at 77 K lay 10 to 80% above the full Boltzmann equation in our tests.", "The mean free path isn't scaled to the converged plasma energy, and its convergence with the mesh for the Fermi surface wasn't checked. With an eighth of the points on the mesh for the Fermi surface, the resistivity comes out 1% lower, and the wire's differs by 1%. The full mesh's density of states is within 3% of the converged one. The phonons' own mesh wasn't refined. The phonons were calculated directly at none of the wavevectors that would double the primitive cell, so an instability there could be missed."]}, "run_times": {"this_property": ["r²SCAN single point, 2 runs (12 atoms): 8 s (50 k-points) and 20 s (7×7×7 k-mesh) on 4 vCPUs (Intel Xeon).", "r²SCAN relaxation (12 atoms, 196 k-points, 4 steps): 7 s on 16 vCPUs (Intel Xeon).", "r²SCAN DFPT electron–phonon coupling with its ground state, Boltzmann resistivity and Eliashberg equations (12 atoms, 243 k-points, 9-point q-mesh, 4,608-point fine k- and q-mesh): 64 min on 60 vCPUs (Intel Xeon).", "Together these used 64 vCPU-hours."]}}